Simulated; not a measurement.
{"formula": "Fe3Rh4In", "space_group": "P4/mmm", "property": "orbital make-up of the electronic states", "method": {"name": "r²SCAN, with Löwdin's projections of the states", "program": "our DFT code", "known_error": "In our tests on 61 crystals, our DFT code and VASP agreed within 0.05 eV on a centre and 1 point on a share nine times in ten, but another choice of orbitals often changes a share by 10 to 60% of itself, and typically moves a centre by 0.1 eV, or by 0.3 for an early metal's d and 0.7 for a metal's p."}, "notes": ["Our DFT code projects the states on free atoms' orbitals, made orthogonal by Löwdin's method, and our own script averages over energy, so counts and shares are approximate.", "A shell's centre is the mean energy of the middle 80% of its filled states, over all its element's atoms, and its marks are the means around their 10% and 90% points. Its count includes its share of the bonds, so a formally empty shell has one too.", "Energies are from the Fermi level, and states are counted down to −12 eV, or −17 for In 5s and In 5p. A shell may have gaps between its marks, so its centre is a mean and needn't be a level. Weight in a distant band can pull a mark far out, and the centre too.", "Densities of states are of both spins, and are converged to about 5%, except beside narrow peaks and in dips. Those at the Fermi level are averaged over about 0.1 eV, so beside a steep edge they take in its tail.", "The rest of the states lies in shells that aren't named, such as most elements' outer s, or in no orbital, as between the atoms. Most metals' empty p shells aren't projected on, so their neighbours' counts and shares take in part of that weight.", "These states are calculated without spin–orbit coupling, which would split In 5p.", "The remaining notes are on the crystal's structure and ground state.", "r²SCAN puts the magnetic metals Cr, Fe and Co too low in energy beside many of their compounds, so one that has been made can seem unstable, most of all where that element is among its competing phases.", "r²SCAN can give a metal moments that are too large, or that the real one lacks, and can choose the wrong order."], "caution": "The crystal's structure or ground state is in some doubt; see the notes after the results.", "structure": {"cell": {"a": 4.309, "c": 6.122}, "sites": [["Fe", "1a", 0, 0, 0], ["Fe", "1b", 0, 0, 0.5], ["Fe", "1c", 0.5, 0.5, 0], ["Rh", "4i", 0, 0.5, 0.2354], ["In", "1d", 0.5, 0.5, 0.5]], "relaxed_in": "r²SCAN", "starting_structure": "a calculated one from the Alexandria database"}, "values": {"filled_shells": {"Fe 3d": {"electrons_per_atom": 6.4, "centre_eV": -4.05, "lower_mark_eV": -5.7, "upper_mark_eV": -1.6}, "Rh 4d": {"electrons_per_atom": 8.4, "centre_eV": -3.15, "lower_mark_eV": -5.4, "upper_mark_eV": -1.5}, "In 5s": {"electrons_per_atom": 1.2, "centre_eV": -7.05, "lower_mark_eV": -8.9, "upper_mark_eV": -2.4}, "In 5p": {"electrons_per_atom": 2.4, "centre_eV": -4.13, "lower_mark_eV": -6.6, "upper_mark_eV": -1.4}}, "states_at_the_fermi_level_per_eV_per_atom": 0.63, "mean_states_per_eV_per_atom_in_ranges_from_the_fermi_level": {"−1.5 to 0 eV": 0.47, "−0.3 to 0 eV": 0.39, "0 to 0.3 eV": 1.02, "0 to 1.5 eV": 1.17}, "shares_at_the_fermi_level_percent": {"Fe 3d": 58, "Rh 4d": 30, "In 5p": 4, "In 5s": 1, "the rest": 7}, "states_at_the_fermi_level_per_eV_per_atom_of_its_element": {"Fe 3d": 0.98, "Rh 4d": 0.38, "In 5s": 0.027, "In 5p": 0.19}}, "ground_state": {"method": "r²SCAN", "program": "our DFT code", "energy_above_hull_meV_per_atom": 18, "magnetic_order": "ferromagnetic"}, "notes_on_the_results": {"notes": ["Within 1.5 eV of the Fermi level the density of states, per eV and atom and averaged over about 0.1 eV, is highest (1.42) at the lower end of that range. Within 1.5 eV of the Fermi level it is lowest (0.10) at −0.60 eV.", "The remaining notes are on the crystal's structure and ground state.", "The ground state leaves out spin–orbit coupling, which is strong on Rh, and can change or remove the moments, and with them the order and any gap."]}, "run_times": {"this_property": ["Our DFT code, r²SCAN single point with density of states (8 atoms, 384 k-points, 2,475-point k-mesh for the density of states, spin-polarised): 29 s on 16 vCPUs (AMD EPYC)."]}}